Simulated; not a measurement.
{"series": "Ions by the loss of F from MCpF3, in the gas", "what_changes": "the central atom, M", "about": "These values are gathered from the members' own records, and the series may have further members that aren't given here. A pair of members is compared in the methods that have both. The methods disagree on it if two put it in opposite orders, each by more than any stated margin, and it's otherwise too close to tell if one is within that margin. Signs are counted likewise. A percentage is null where the mean size is within the margin. Agreement between methods doesn't show that they're right.", "quantities": [{"quantity": "the threshold at 0 K of dissociative attachment, with the electron on what is lost, in eV", "methods_and_checks": ["A threshold is the least energy that an electron has to bring for the parts at rest, with no barrier or resonance calculated, and a negative one means that the step gives out energy. Single points in PySCF, in a triple-zeta basis with diffuse functions (quadruple zeta for CCSD(T)), on ωB97X-D3(BJ) structures, with a shared spin–orbit shift and, unless the value is vertical, zero-point energy. A member may never have been made. Each ion has the lowest form that any start reached. Other isomers weren't searched for, and may lie lower. Thresholds of attachment aren't checked against measurements."], "members": [{"member": "e⁻ + TiCpF3 → TiCpF2 + F⁻", "ωB97M-V": 1.83, "PBE0-D3(BJ)": 1.96, "r²SCAN-D4": 2.33, "B2GP-PLYP-D3(BJ)": 2.02}, {"member": "e⁻ + ZrCpF3 → ZrCpF2 + F⁻", "ωB97M-V": 3.1, "PBE0-D3(BJ)": 3.07, "r²SCAN-D4": 3.17, "B2GP-PLYP-D3(BJ)": 3.09}, {"member": "e⁻ + HfCpF3 → HfCpF2 + F⁻", "ωB97M-V": 3.42, "PBE0-D3(BJ)": 3.35, "r²SCAN-D4": 3.44, "B2GP-PLYP-D3(BJ)": 3.39}, {"member": "e⁻ + SiCpF3 → SiCpF2 + F⁻", "ωB97M-V": 3.66, "PBE0-D3(BJ)": 3.47, "r²SCAN-D4": 3.52, "B2GP-PLYP-D3(BJ)": 3.55, "CCSD(T)": 3.69}], "agreement": {"margin": 0.05, "all methods": {"on_each_member's_sign": {"agree": 4, "disagree": 0}, "on_each_pair's_order": {"agree": 6, "disagree": 0}}, "PBE0-D3(BJ) against ωB97M-V": {"on_each_member's_sign": {"agree": 4, "disagree": 0}, "on_each_pair's_order": {"agree": 6, "disagree": 0}, "mean_difference": -0.04, "mean_absolute_difference_as_percent_of_the_mean_size": 3.5, "mean_absolute_difference_in_changes_between_members_as_percent_of_their_mean_size": 17.2}, "r²SCAN-D4 against ωB97M-V": {"on_each_member's_sign": {"agree": 4, "disagree": 0}, "on_each_pair's_order": {"agree": 6, "disagree": 0}, "mean_difference": 0.112, "mean_absolute_difference_as_percent_of_the_mean_size": 6.1, "mean_absolute_difference_in_changes_between_members_as_percent_of_their_mean_size": 33.9}, "B2GP-PLYP-D3(BJ) against ωB97M-V": {"on_each_member's_sign": {"agree": 4, "disagree": 0}, "on_each_pair's_order": {"agree": 6, "disagree": 0}, "mean_difference": 0.01, "mean_absolute_difference_as_percent_of_the_mean_size": 2.8, "mean_absolute_difference_in_changes_between_members_as_percent_of_their_mean_size": 15.8}}}, {"quantity": "the threshold at 0 K of dissociative ionisation, in eV", "methods_and_checks": ["A threshold is the least energy that an electron has to bring for the parts at rest, with no barrier or resonance calculated, and a negative one means that the step gives out energy. Single points in PySCF, in a triple-zeta basis with diffuse functions (quadruple zeta for CCSD(T)), on ωB97X-D3(BJ) structures, with a shared spin–orbit shift and, unless the value is vertical, zero-point energy. A member may never have been made. Each ion has the lowest form that any start reached. Other isomers weren't searched for, and may lie lower. The check that follows covers only the members that are marked as within it. On 16 measured thresholds of dissociative ionisation (of halomethanes, three hydrides and three carbonyls), ωB97M-V is off by a mean of 0.25 eV (2.1%), which passes the limit of 3% that was set beforehand, as do its trends."], "members": [{"member": "e⁻ + TiCpF3 → TiCpF2⁺ + F + 2 e⁻", "ωB97M-V": 13.0, "PBE0-D3(BJ)": 12.9, "r²SCAN-D4": 13.14, "B2GP-PLYP-D3(BJ)": 13.0}, {"member": "e⁻ + ZrCpF3 → ZrCpF2⁺ + F + 2 e⁻", "ωB97M-V": 13.2, "PBE0-D3(BJ)": 13.06, "r²SCAN-D4": 13.24, "B2GP-PLYP-D3(BJ)": 13.22}, {"member": "e⁻ + HfCpF3 → HfCpF2⁺ + F + 2 e⁻", "ωB97M-V": 13.44, "PBE0-D3(BJ)": 13.31, "r²SCAN-D4": 13.54, "B2GP-PLYP-D3(BJ)": 13.47}, {"member": "e⁻ + SiCpF3 → SiCpF2⁺ (rearranged) + F + 2 e⁻", "note": "SiCpF2⁺ has 1 new Si–C contact at a bonding distance (1.89 Å). So this value isn't comparable with an intact ion's.", "ωB97M-V": 13.54, "PBE0-D3(BJ)": 13.33, "r²SCAN-D4": 13.45, "B2GP-PLYP-D3(BJ)": 13.56, "CCSD(T)": 13.73}], "agreement": {"margin": 0.05, "all methods": {"on_each_member's_sign": {"agree": 4, "disagree": 0}, "on_each_pair's_order": {"agree": 5, "disagree": 1}}, "PBE0-D3(BJ) against ωB97M-V": {"on_each_member's_sign": {"agree": 4, "disagree": 0}, "on_each_pair's_order": {"agree": 5, "disagree": 0, "too_close_to_tell": 1}, "mean_difference": -0.145, "mean_absolute_difference_as_percent_of_the_mean_size": 1.1, "mean_absolute_difference_in_changes_between_members_as_percent_of_their_mean_size": 18.3}, "r²SCAN-D4 against ωB97M-V": {"on_each_member's_sign": {"agree": 4, "disagree": 0}, "on_each_pair's_order": {"agree": 5, "disagree": 1}, "mean_difference": 0.0475, "mean_absolute_difference_as_percent_of_the_mean_size": 0.7, "mean_absolute_difference_in_changes_between_members_as_percent_of_their_mean_size": 40.3}, "B2GP-PLYP-D3(BJ) against ωB97M-V": {"on_each_member's_sign": {"agree": 4, "disagree": 0}, "on_each_pair's_order": {"agree": 6, "disagree": 0}, "mean_difference": 0.0175, "mean_absolute_difference_as_percent_of_the_mean_size": 0.1, "mean_absolute_difference_in_changes_between_members_as_percent_of_their_mean_size": 4.8}}}, {"quantity": "the threshold at 0 K of dissociative attachment, with the electron on what remains, in eV", "methods_and_checks": ["A threshold is the least energy that an electron has to bring for the parts at rest, with no barrier or resonance calculated, and a negative one means that the step gives out energy. Single points in PySCF, in a triple-zeta basis with diffuse functions (quadruple zeta for CCSD(T)), on ωB97X-D3(BJ) structures, with a shared spin–orbit shift and, unless the value is vertical, zero-point energy. A member may never have been made. Each ion has the lowest form that any start reached. Other isomers weren't searched for, and may lie lower. Thresholds of attachment aren't checked against measurements."], "members": [{"member": "e⁻ + TiCpF3 → TiCpF2⁻ + F", "note": "The singlet of TiCpF2⁻ lies too close to its triplet to be sure of its spin.", "ωB97M-V": 4.57, "PBE0-D3(BJ)": 4.61, "r²SCAN-D4": 5.08, "B2GP-PLYP-D3(BJ)": 4.89}, {"member": "e⁻ + ZrCpF3 → ZrCpF2⁻ + F", "ωB97M-V": 6.0, "PBE0-D3(BJ)": 5.92, "r²SCAN-D4": 6.08, "B2GP-PLYP-D3(BJ)": 5.96}, {"member": "e⁻ + HfCpF3 → HfCpF2⁻ + F", "ωB97M-V": 6.29, "PBE0-D3(BJ)": 6.14, "r²SCAN-D4": 6.32, "B2GP-PLYP-D3(BJ)": 6.19}, {"member": "e⁻ + SiCpF3 → SiCpF2⁻ + F", "ωB97M-V": 4.63, "PBE0-D3(BJ)": 4.57, "r²SCAN-D4": 4.75, "B2GP-PLYP-D3(BJ)": 4.73, "CCSD(T)": 4.81}], "agreement": {"margin": 0.05, "all methods": {"on_each_member's_sign": {"agree": 4, "disagree": 0}, "on_each_pair's_order": {"agree": 5, "disagree": 1}}, "PBE0-D3(BJ) against ωB97M-V": {"on_each_member's_sign": {"agree": 4, "disagree": 0}, "on_each_pair's_order": {"agree": 5, "disagree": 0, "too_close_to_tell": 1}, "mean_difference": -0.0625, "mean_absolute_difference_as_percent_of_the_mean_size": 1.5, "mean_absolute_difference_in_changes_between_members_as_percent_of_their_mean_size": 9.0}, "r²SCAN-D4 against ωB97M-V": {"on_each_member's_sign": {"agree": 4, "disagree": 0}, "on_each_pair's_order": {"agree": 5, "disagree": 1}, "mean_difference": 0.185, "mean_absolute_difference_as_percent_of_the_mean_size": 3.4, "mean_absolute_difference_in_changes_between_members_as_percent_of_their_mean_size": 22.7}, "B2GP-PLYP-D3(BJ) against ωB97M-V": {"on_each_member's_sign": {"agree": 4, "disagree": 0}, "on_each_pair's_order": {"agree": 5, "disagree": 1}, "mean_difference": 0.07, "mean_absolute_difference_as_percent_of_the_mean_size": 2.6, "mean_absolute_difference_in_changes_between_members_as_percent_of_their_mean_size": 21.4}}}]}